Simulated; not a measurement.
{"series": "Core levels of the products of the adsorption of the hydrides of Ge, As, Se and Br on bare Ru(0001)", "what_changes": "the element", "about": "These values are gathered from the members' own records, and the series may have further members that aren't given here. A pair of members is compared in the methods that have both. The methods disagree on it if two put it in opposite orders, each by more than any stated margin, and it's otherwise too close to tell if one is within that margin. Signs are counted likewise. A percentage is null where the mean size is within the margin. Agreement between methods doesn't show that they're right.", "quantities": [{"quantity": "shift of the named atom's line from the free molecule's, in eV", "methods_and_checks": ["Plane-wave PAW DFT in VASP 6.6.1, as the difference of total energies with and without a core hole, corrected on a surface for the hole's periodic images. Each functional takes the same structure, which r²SCAN+rVV10 in our DFT code relaxed, mostly from a learned potential's proposal. Each element's binding energies are tied to one measured line, so the functionals' agreement on their size shows little, and it's their changes between members that test them. The runs have a frozen core, and on our test molecules r²SCAN's 2p shifts of Al, Si, P and S were on average 6 to 7% larger than all-electron PySCF's, by up to 0.6 eV, and some metals' were off by as large a share or more. A small shift whose initial- and final-state parts nearly cancel can be off by a larger one. A member with unlike atoms of an element gives the sort that its note names. Unless the quantity names an element, that atom can be of another element from one member to the next, as the one that binds comes first. Outside metals each face has its own zero, its vacuum level, so a change of binding energy between faces includes that of their potentials, and spectra wouldn't show it as it stands. Members can differ in their site and coverage, and their own records have the known errors."], "members": [{"member": "GeH4", "note": "3d5/2 of Ge in GeH, bonded to H, and to 3 Ru of the surface; counted from free GeH4's Ge bonded to 4 H; its sort is unchecked against measurements", "r²SCAN": -3.17, "RPBE": -3.19, "PBEsol": -2.88}, {"member": "AsH3", "note": "3d5/2 of As, bonded to 3 Ru of the surface; counted from free AsH3's As bonded to 3 H; its sort is unchecked against measurements", "r²SCAN": -3.72, "RPBE": -3.73, "PBEsol": -3.37}, {"member": "H2Se", "note": "3d5/2 of Se, bonded to 3 Ru of the surface; counted from free H2Se's Se bonded to 2 H; its sort is unchecked against measurements", "r²SCAN": -3.56, "RPBE": -3.58, "PBEsol": -3.23}, {"member": "HBr", "note": "3d5/2 of Br, bonded to 3 Ru of the surface; counted from free HBr's Br bonded to H", "r²SCAN": -3.01, "RPBE": -3.09, "PBEsol": -2.78}], "agreement": {"margin": 0.1, "all methods": {"on_each_member's_sign": {"agree": 4, "disagree": 0}, "on_each_pair's_order": {"agree": 5, "disagree": 0, "too_close_to_tell": 1}}, "RPBE against r²SCAN": {"on_each_member's_sign": {"agree": 4, "disagree": 0}, "on_each_pair's_order": {"agree": 5, "disagree": 0, "too_close_to_tell": 1}, "mean_difference": -0.0325, "mean_absolute_difference_as_percent_of_the_mean_size": 1.0, "mean_absolute_difference_in_changes_between_members_as_percent_of_their_mean_size": 8.3}, "PBEsol against r²SCAN": {"on_each_member's_sign": {"agree": 4, "disagree": 0}, "on_each_pair's_order": {"agree": 5, "disagree": 0, "too_close_to_tell": 1}, "mean_difference": 0.3, "mean_absolute_difference_as_percent_of_the_mean_size": 8.9, "mean_absolute_difference_in_changes_between_members_as_percent_of_their_mean_size": 15.9}}}, {"quantity": "shift from the substrate's own line, of a surface atom that the species has changed, in eV", "methods_and_checks": ["Plane-wave PAW DFT in VASP 6.6.1, as the difference of total energies with and without a core hole, corrected on a surface for the hole's periodic images. Each functional takes the same structure, which r²SCAN+rVV10 in our DFT code relaxed, mostly from a learned potential's proposal. Each element's binding energies are tied to one measured line, so the functionals' agreement on their size shows little, and it's their changes between members that test them. The runs have a frozen core, and on our test molecules r²SCAN's 2p shifts of Al, Si, P and S were on average 6 to 7% larger than all-electron PySCF's, by up to 0.6 eV, and some metals' were off by as large a share or more. A small shift whose initial- and final-state parts nearly cancel can be off by a larger one. A member with unlike atoms of an element gives the sort that its note names. Unless the quantity names an element, that atom can be of another element from one member to the next, as the one that binds comes first. Outside metals each face has its own zero, its vacuum level, so a change of binding energy between faces includes that of their potentials, and spectra wouldn't show it as it stands. Members can differ in their site and coverage, and their own records have the known errors."], "members": [{"member": "GeH4", "note": "3d5/2 of surface Ru bonded to H and 9 Ru, and to Ge of the species; its sort is unchecked against measurements", "r²SCAN": -0.33, "RPBE": -0.33, "PBEsol": -0.33}, {"member": "AsH3", "note": "3d5/2 of surface Ru bonded to H and 9 Ru, and to As of the species; its sort is unchecked against measurements", "r²SCAN": -0.28, "RPBE": -0.28, "PBEsol": -0.28}, {"member": "H2Se", "note": "3d5/2 of surface Ru bonded to 9 Ru, and to Se of the species; its sort is unchecked against measurements", "r²SCAN": -0.28, "RPBE": -0.28, "PBEsol": -0.27}, {"member": "HBr", "note": "3d5/2 of surface Ru bonded to 9 Ru, and to Br of the species", "r²SCAN": -0.33, "RPBE": -0.31, "PBEsol": -0.29}], "agreement": {"margin": 0.1, "all methods": {"on_each_member's_sign": {"agree": 4, "disagree": 0}, "on_each_pair's_order": {"agree": 0, "disagree": 0, "too_close_to_tell": 6}}, "RPBE against r²SCAN": {"on_each_member's_sign": {"agree": 4, "disagree": 0}, "on_each_pair's_order": {"agree": 0, "disagree": 0, "too_close_to_tell": 6}, "mean_difference": 0.005, "mean_absolute_difference_as_percent_of_the_mean_size": 1.6, "mean_absolute_difference_in_changes_between_members_as_percent_of_their_mean_size": null}, "PBEsol against r²SCAN": {"on_each_member's_sign": {"agree": 4, "disagree": 0}, "on_each_pair's_order": {"agree": 0, "disagree": 0, "too_close_to_tell": 6}, "mean_difference": 0.0125, "mean_absolute_difference_as_percent_of_the_mean_size": 4.1, "mean_absolute_difference_in_changes_between_members_as_percent_of_their_mean_size": null}}}]}